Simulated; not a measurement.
{"formula": "NbCo5", "space_group": "F-43m", "property": "electric field gradients and quadrupole couplings", "method": {"name": "r²SCAN", "program": "dft", "known_error": "In our tests on 74 crystals, none a known magnet or with a U, 83 quadrupole couplings lay typically 10% from the measured ones, but small ones can be far off, and in four salts with nearly degenerate d orbitals Fe's Mössbauer splittings were mostly 1.6 to 3 times too large."}, "notes": ["The gradients are for atoms at rest. Vzz is the tensor's principal value of largest size. A coupling is the size of eQVzz/h, for the isotope's tabulated quadrupole moment Q (Stone, IAEA, INDC(NDS)-0833, 2021). A site's number counts its element's sites in the structure's order.", "The gradients are those of the magnetic state, whose order, uneven filling of the orbitals or slight distortion can give a site a gradient or an asymmetry that the structure's symmetry forbids. Where it makes a site's atoms differ, the largest is given. An NQR line leaves out the hyperfine field of that order, which would split it.", "The remaining notes are on the crystal's structure and ground state.", "r²SCAN puts the magnetic metals Cr, Fe and Co too low in energy beside many of their compounds, so one that has been made can seem unstable, most of all where that element is among its competing phases.", "r²SCAN can give a metal moments that are too large, or that the real one lacks, and can choose the wrong order."], "structure": {"cell": {"a": 6.603}, "sites": [["Nb", "4a", 0, 0, 0], ["Co", "4c", 0.25, 0.25, 0.25], ["Co", "16e", 0.6242, 0.6242, 0.6242]], "relaxed_in": "r²SCAN", "starting_structure": "a calculated one from the Alexandria database"}, "values": {"sites": {"Nb": {"Vzz_1e21_V_per_m2": 0.0}, "Co1": {"Vzz_1e21_V_per_m2": 0.0}, "Co2": {"Vzz_1e21_V_per_m2": -5.15, "asymmetry": 0.0, "Vzz_axis": "along ⟨111⟩", "isotope": "59Co", "quadrupole_coupling_size_MHz": 52.3, "highest_NQR_line_MHz": 11.2}}}, "ground_state": {"method": "r²SCAN", "program": "dft", "energy_above_hull_meV_per_atom": 47, "magnetic_order": "ferrimagnetic"}, "notes_on_the_results": {"notes": ["By Löwdin's projections, Co2's d orbitals hold 7.76 electrons, and dxy + dx²−y² − (dxz + dyz)/2 − dz² is −0.02, with z along the axis of Vzz. These counts move charge from anions to cations, so they compare only between sites with like neighbours, and to about 0.03 electron. A positive imbalance makes Vzz more positive, but uneven p orbitals, which aren't counted, often outweigh it."]}, "run_times": {"this_property": ["r²SCAN single point with electric field gradients (6 atoms, 5,488 k-points, spin-polarised): 25 s on 16 vCPUs (AMD EPYC).", "r²SCAN single point with electric field gradients (6 atoms, 14×14×14 k-mesh, spin-polarised): 60 s on 4 vCPUs (AMD EPYC).", "r²SCAN single point (6 atoms, 11×11×11 k-mesh, spin-polarised): 39 s on 4 vCPUs (AMD EPYC).", "Together these used 13 vCPU-minutes."]}}